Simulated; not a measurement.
{"formula": "CoNi3Al4", "space_group": "P4/mmm", "property": "Bader charges", "method": {"name": "r²SCAN, with Bader's analysis of the density", "program": "our DFT code", "known_error": "In our tests on over 100 crystals, our DFT code's and VASP's mean charges of an element differed by 0.01 e in the median, and by about 0.3 e at most, in perchlorates, where our DFT code's match a calculation with all the electrons."}, "notes": ["Sites are numbered by element in the order of the structure's list, and are given only where an element's atoms differ by 0.05 e or more.", "A Bader charge is not an oxidation state: in a salt it's usually smaller, and in an alloy it also counts how the atoms share the space.", "Our own script averages the atoms' charges, and gives any maximum of the density on a bond between two like atoms of a non-metal or metalloid to those atoms.", "Electrons between the atoms, as in an electride, count as an atom's unless the density has a maximum there.", "The remaining notes are on the crystal's structure and ground state.", "r²SCAN puts the magnetic metals Cr, Fe and Co too low in energy beside many of their compounds, so one that has been made can seem unstable, most of all where that element is among its competing phases.", "r²SCAN can give a metal moments that are too large, or that the real one lacks, and can choose the wrong order."], "values": {"mean_charges_e": {"Co": -2.12, "Ni": -1.84, "Al": 1.91}, "charges_of_unlike_sites_e": {"Ni1": -1.89, "Ni2": -1.82, "Al1": 1.95, "Al2": 1.87}, "mean_basin_volumes_Å3": {"Co": 18.2, "Ni": 17.6, "Al": 5.6}}, "structure": {"cell": {"a": 2.86, "c": 11.409}, "sites": [["Co", "1a", 0, 0, 0], ["Ni", "1b", 0, 0, 0.5], ["Ni", "2g", 0, 0, 0.2482], ["Al", "2h", 0.5, 0.5, 0.1216], ["Al", "2h", 0.5, 0.5, 0.3744]], "relaxed_in": "r²SCAN", "starting_structure": "a calculated one from the Alexandria database"}, "ground_state": {"method": "r²SCAN", "program": "our DFT code", "energy_above_hull_meV_per_atom": 6, "magnetic_order": "antiferromagnetic"}, "run_times": {"this_property": ["Our DFT code, r²SCAN single point with Bader charges (16 atoms, 576 k-points, spin-polarised): 40 s on 16 vCPUs (AMD EPYC)."]}}